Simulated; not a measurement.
{"material": "AlN with Mg on 8.33% of the cation sites and Ti on 8.33% of the cation sites, as a (0001) film at +2% biaxial strain", "wanted": "its permittivity, stiffness and piezoelectric constants", "series": ["AlN with 4 Mg on cation sites and 4 Ti on cation sites, in a cell of 48 formula units, as a film: the strain changes", "AlN with 4 X on cation sites and 4 Ti on cation sites, in a cell of 48 formula units, as a film at +2% strain: the element X changes", "AlN with 4 Mg on cation sites and 4 X on cation sites, in a cell of 48 formula units, as a film at +2% strain: the element X changes", "AlN with n Mg on cation sites and n Ti on cation sites, in a cell of 48 formula units, as a film at +2% strain: the number n changes"], "method": "Plane-wave PAW DFT in our DFT code, at 0 K, in a neutral periodic cell of 48 formula units, Al40Mg4Ti4N48, with a smooth cutoff centred at 570 eV (510 in HSE06). Structures were searched with the learned potential PET-MAD, and relaxed on the forces of r²SCAN+rVV10. The cations are in one fixed quasi-random arrangement. The film is a bulk cell with no surfaces, whose plane is held at this strain from the same composition's stress-free wurtzite phase (positive is tensile). Its height is free. Values in r²SCAN, PBEsol and LDA are each relaxed again in that functional, on its own lattice. Gaps are between the last filled and the first empty level on four k-points that include Γ, after a search for lower electronic states, and HSE06's are on the r²SCAN+rVV10 structures. Optical permittivities and Born charges are by perturbation theory, on k-points that our DFT code refines. The ions' harmonic response, the stiffness and the Berry phases are by finite differences on the k-point (¼, ¼, ¼).", "definitions": "Permittivities are relative and at fixed strain, stiffnesses are at fixed field, and piezoelectric constants are the proper ones. All are those of one domain, with no part from moving walls, hopping defects or a change of phase. Axis 3 is c, from a cation to the anion that it bonds along c, and the tensors are averaged about it. d33f = e33/C33 and e31f = e31 − e33·C13/C33 are a clamped film's, kt² = e33²/(e33² + ε₀·ε33·C33), and the sound speed is the longitudinal one at open circuit. Stiffnesses are the slopes of the stress in the strained state, and C13 is that of σ3. The effective polar frequency is that at which one vibration with all the Born charges' strength would give the ions' part of the permittivity. The shifts are means along axis 3, for a field or a strain along it, and linearity is tested only there. Coordinations are Hoppe's effective ones.", "known_errors": ["Mean errors of r²SCAN+rVV10 against measurements at room temperature, with marks that were set beforehand: undoped wurtzites' stiffness, 5% on 15 values (mark 10%); undoped wurtzites' piezoelectric constants, 17% on 6 values (mark 20%); undoped wurtzites' static permittivity, 8% on 5 values (mark 15%); AlScN's stiffness, 5% on 14 values (mark 10%) and 8% on 6 changes with doping (mark 50%); AlScN's piezoelectric constants e, 10% on 11 values (mark 20%) and 22% on 2 changes with doping (mark 50%); AlScN's piezoelectric constants d, 13% on 7 values (mark 30%); d33 in wurtzite alloys other than AlScN, 57% on 4 values (mark 30%), which misses; their gain in d33, 37% on 6 changes with doping (mark 50%); AlN alloys' coupling, 36% on 7 values (mark 30%) and 65% on 2 changes with doping (mark 50%), which misses; AlN alloys' sound speed, 6% on 5 values (mark 7%) and 20% on 3 changes with doping (mark 50%); AlN alloys' static permittivity, 19% on 8 values (mark 20%); wurtzites' optical permittivity, 12% on 11 values (mark 10%) and 37% on 5 changes with doping (mark 50%), which misses.", "For AlN and its alloys alone, the sizes were off by these amounts: static permittivity −35 to +15% (9 values); constants e −13 to +24% (14 values); constants d −22 to +28% (9 values); coupling −4 to +94% (7 values); stiffness −16 to +14% (19 values); optical permittivity −6 to −3% (3 values).", "Most alloys' measured values are films' or resonators', and laboratories differ by up to about half, so that error may not all be the method's. Strained films, GaN's piezoelectric constants and hosts other than AlN, GaN and ZnO weren't checked against measurements.", "Against denser k-meshes, in three alloys, the semilocal permittivities, stiffnesses and e33 moved by 0.2% at most, and the shears' e by under 2%.", "In 8 polar cells VASP, along our DFT code's patterns of shifts, differed on average by 12.6% in the ions' part of ε33, 1.2% in e33 and 0.3% in C33.", "In 12 nitride alloys, the standard deviation between two or three quasi-random arrangements was 0 to 8% in e33, 1 to 12% in d33f and 0 to 5% in ε33."], "phases": {"wurtzite": {"static_permittivity_33": {"r²SCAN+rVV10": 11.71, "r²SCAN": 11.7, "PBEsol": 12.73, "LDA": 12.46}, "static_permittivity_11": {"r²SCAN+rVV10": 8.92, "r²SCAN": 8.97, "PBEsol": 9.51, "LDA": 9.29}, "optical_permittivity_33": {"r²SCAN+rVV10": 4.95, "r²SCAN": 4.93, "PBEsol": 5.44, "LDA": 5.35}, "optical_permittivity_11": {"r²SCAN+rVV10": 4.64, "r²SCAN": 4.62, "PBEsol": 5.05, "LDA": 4.97}, "e33_C_per_m2": {"r²SCAN+rVV10": 2.37, "r²SCAN": 2.29, "PBEsol": 2.51, "LDA": 2.62}, "e31_C_per_m2": {"r²SCAN+rVV10": -0.49, "r²SCAN": -0.46, "PBEsol": -0.54, "LDA": -0.58}, "e15_C_per_m2": {"r²SCAN+rVV10": -0.14, "r²SCAN": -0.12, "PBEsol": -0.16, "LDA": -0.18}, "d33f_pm_per_V": {"r²SCAN+rVV10": 9.41, "r²SCAN": 9.03, "PBEsol": 11.19, "LDA": 11.29}, "e31f_C_per_m2": {"r²SCAN+rVV10": -1.56, "r²SCAN": -1.46, "PBEsol": -1.8, "LDA": -1.93}, "thickness_coupling_kt2_percent": {"r²SCAN+rVV10": 17.7, "r²SCAN": 16.7, "PBEsol": 20.0, "LDA": 21.1}, "C33_GPa": {"r²SCAN+rVV10": 252, "r²SCAN": 254, "PBEsol": 225, "LDA": 232}, "C11_GPa": {"r²SCAN+rVV10": 337, "r²SCAN": 335, "PBEsol": 314, "LDA": 330}, "C12_GPa": {"r²SCAN+rVV10": 118, "r²SCAN": 115, "PBEsol": 116, "LDA": 124}, "C13_GPa": {"r²SCAN+rVV10": 114, "r²SCAN": 111, "PBEsol": 113, "LDA": 120}, "C44_GPa": {"r²SCAN+rVV10": 121, "r²SCAN": 121, "PBEsol": 111, "LDA": 116}, "sound_speed_along_c_km_per_s": {"r²SCAN+rVV10": 9.73, "r²SCAN": 9.74, "PBEsol": 9.35, "LDA": 9.45}, "gap_eV": {"r²SCAN+rVV10": 2.16, "r²SCAN": 2.16, "PBEsol": 1.86, "LDA": 1.84, "HSE06": 3.09}, "lattice_constants_A": {"r²SCAN+rVV10": [3.21, 4.899], "r²SCAN": [3.214, 4.91], "PBEsol": [3.219, 4.896], "LDA": [3.193, 4.853]}, "what_explains_them_in_r²SCAN+rVV10": {"c_over_a": 1.526, "mean_u": 0.3922, "least_and_most_buckling_of_a_column_A": [0.38, 0.58], "volume_per_cation_site_A3": 21.86, "density_g_per_cm3": 3.229, "by_element": {"Al": {"coordination": 4.0, "bond_A": 1.908, "bader_charge_e": 2.5, "born_charge_11_33_e": [2.59, 2.78], "shift_against_N_pm_per_MV_per_cm": 0.26, "shift_against_N_pm_per_percent_of_strain": 1.19}, "Mg": {"coordination": 4.0, "bond_A": 2.068, "bader_charge_e": 1.7, "born_charge_11_33_e": [1.82, 2.15], "shift_against_N_pm_per_MV_per_cm": 0.3, "shift_against_N_pm_per_percent_of_strain": 1.62}, "Ti": {"coordination": 3.9, "bond_A": 1.939, "bader_charge_e": 2.05, "born_charge_11_33_e": [3.4, 3.95], "shift_against_N_pm_per_MV_per_cm": 0.4, "shift_against_N_pm_per_percent_of_strain": 2.07}, "N": {"coordination": 3.9, "bond_A": 1.919, "bader_charge_e": -2.39, "born_charge_11_33_e": [-2.59, -2.82]}}, "mean_stress_in_the_plane_GPa": 7.8, "effective_polar_frequency_11_33_per_cm": [620, 537], "ions'_part_of_the_permittivity_33": {"linear": 6.76, "between fields of ±1 MV/cm": 6.75}, "with_the_ions_clamped": {"e33_C_per_m2": -0.36, "C33_GPa": 398}, "ions'_part_of_e33_C_per_m2": {"linear": 2.73, "between strains of ±0.5%": 2.73}}}}, "changes": {"from": "AlN with Mg on 8.33% of the cation sites and Ti on 8.33% of the cation sites, as a (0001) film at 0% biaxial strain", "the wurtzite phase's static permittivity along c": {"r²SCAN+rVV10": 0.79, "r²SCAN": 0.76, "PBEsol": 0.96, "LDA": 0.95, "methods_agree_on_the_sign": "yes"}, "the wurtzite phase's e33, in C/m²": {"r²SCAN+rVV10": 0.54, "r²SCAN": 0.52, "PBEsol": 0.58, "LDA": 0.6, "methods_agree_on_the_sign": "yes"}, "the wurtzite phase's d33 with its plane clamped, in pm/V": {"r²SCAN+rVV10": 3.53, "r²SCAN": 3.35, "PBEsol": 4.4, "LDA": 4.46, "methods_agree_on_the_sign": "yes"}, "the wurtzite phase's thickness coupling kt², in %": {"r²SCAN+rVV10": 7.7, "r²SCAN": 7.3, "PBEsol": 8.8, "LDA": 9.2, "methods_agree_on_the_sign": "yes"}, "the wurtzite phase's C33, in GPa": {"r²SCAN+rVV10": -60, "r²SCAN": -58, "PBEsol": -60, "LDA": -64, "methods_agree_on_the_sign": "yes"}}, "r²SCAN+rVV10_structure_of_the_wurtzite_phase": {"cell_A": [[9.63, 0.0, 0.0], [0.0, 11.12, 0.0], [0.0, 0.0, 9.798]], "fractional_positions": {"Al": "0.9998 0.9990 0.9996; 0.1668 0.2477 0.9983; 0.0026 0.1639 0.2513; 0.1636 0.4100 0.2508; 0.9995 0.9989 0.5025; 0.1661 0.2467 0.5032; 0.9992 0.1663 0.7508; 0.1636 0.4128 0.7496; 0.0029 0.5007 0.9959; 0.1642 0.7524 0.9972; 0.0005 0.6679 0.2539; 0.1641 0.9216 0.2523; 0.9985 0.5011 0.5049; 0.1596 0.7558 0.5044; 0.9996 0.6683 0.7505; 0.1653 0.9189 0.7525; 0.3330 0.9986 0.9980; 0.5009 0.2510 0.9996; 0.3327 0.1675 0.2505; 0.4996 0.4087 0.2497; 0.4996 0.2448 0.5035; 0.3347 0.1621 0.7520; 0.3326 0.4968 0.0030; 0.4989 0.7518 0.9947; 0.5031 0.9254 0.2540; 0.5042 0.7562 0.5037; 0.4988 0.9175 0.7520; 0.8325 0.2492 0.9956; 0.6647 0.1626 0.2523; 0.6683 0.9987 0.5032; 0.8335 0.2458 0.5026; 0.6654 0.1666 0.7515; 0.8345 0.4173 0.7526; 0.6639 0.4992 0.9936; 0.8376 0.7517 0.9963; 0.8333 0.9228 0.2532; 0.6699 0.4999 0.5049; 0.8367 0.7531 0.5035; 0.6706 0.6692 0.7510; 0.8361 0.9172 0.7521", "Mg": "0.3322 0.0010 0.4988; 0.5013 0.4129 0.7468; 0.3323 0.6697 0.7513; 0.6674 0.0005 0.9940", "Ti": "0.3303 0.6687 0.2360; 0.3307 0.4979 0.4938; 0.8356 0.4141 0.2438; 0.6694 0.6694 0.2447", "N": "0.9989 0.0018 0.1942; 0.1641 0.2492 0.1928; 0.9992 0.1661 0.4447; 0.1573 0.4143 0.4434; 0.9994 0.0030 0.6957; 0.1652 0.2482 0.6970; 0.9992 0.1670 0.9455; 0.1673 0.4159 0.9457; 0.0039 0.5018 0.1940; 0.1608 0.7526 0.1954; 0.9982 0.6640 0.4454; 0.1530 0.9122 0.4404; 0.9998 0.4994 0.6975; 0.1543 0.7566 0.6948; 0.0010 0.6646 0.9464; 0.1649 0.9168 0.9490; 0.3326 0.0007 0.1972; 0.5015 0.2473 0.1958; 0.3315 0.1810 0.4397; 0.5076 0.4157 0.4455; 0.3309 0.9981 0.7078; 0.4991 0.2364 0.6922; 0.3332 0.1676 0.9483; 0.4973 0.4190 0.9593; 0.3308 0.4939 0.2055; 0.5021 0.7550 0.1957; 0.3326 0.6727 0.4388; 0.5120 0.9127 0.4431; 0.3195 0.4945 0.6794; 0.5130 0.7533 0.6931; 0.3314 0.6638 0.9711; 0.4890 0.9100 0.9443; 0.6691 0.0010 0.2043; 0.8345 0.2477 0.1952; 0.6688 0.1667 0.4460; 0.8346 0.4156 0.4404; 0.6699 0.0000 0.6992; 0.8345 0.2525 0.6952; 0.6671 0.1805 0.9422; 0.8351 0.4187 0.9509; 0.6640 0.4983 0.1950; 0.8378 0.7521 0.1956; 0.6699 0.6654 0.4397; 0.8348 0.9161 0.4472; 0.6804 0.5067 0.6940; 0.8349 0.7503 0.6955; 0.6681 0.6669 0.9511; 0.8465 0.9101 0.9424"}}, "run_times": ["one phase's search with PET-MAD, and its r²SCAN+rVV10 relaxations in our DFT code, 2 runs (96 atoms): 142 to 218 s each on 4 vCPUs (AMD EPYC).", "one phase's r²SCAN+rVV10 relaxations in our DFT code as a clamped film, with starts and steps from PET-MAD (96 atoms): 144 s on 8 vCPUs (AMD EPYC).", "r²SCAN+rVV10 relaxations and responses to fields and strains, for 1 phase, in our DFT code (96 atoms): 1,481 s on 16 vCPUs (Intel Xeon).", "the phases relaxed again in r²SCAN, in our DFT code, with steps from PET-MAD (96 atoms): 169 s on 8 vCPUs (Intel Xeon).", "r²SCAN relaxations and responses to fields and strains, for 1 phase, in our DFT code (96 atoms): 443 s on 16 vCPUs (Intel Xeon).", "the phases relaxed again in PBEsol, in our DFT code, with steps from PET-MAD (96 atoms): 88 s on 8 vCPUs (Intel Xeon).", "PBEsol relaxations and responses to fields and strains, for 1 phase, in our DFT code (96 atoms): 1,289 s on 16 vCPUs (Intel Xeon).", "the phases relaxed again in LDA, in our DFT code, with steps from PET-MAD (96 atoms): 54 s on 8 vCPUs (AMD EPYC).", "LDA relaxations and responses to fields and strains, for 1 phase, in our DFT code (96 atoms): 495 s on 16 vCPUs (Intel Xeon).", "HSE06 single points in our DFT code, with a search for lower electronic states (96 atoms): 186 s on 16 vCPUs (Intel Xeon)."]}